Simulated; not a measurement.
{"film": "amorphous In–Ga–Zn oxide (In:Ga:Zn = 2:1:1)", "defect": "one added H", "method": "Plane-wave PAW DFT in VASP 6.6.1, with the potentials In_d, Ga_d_GW, Zn, O and H, at 450 eV, in a periodic amorphous cell of about 72 metal atoms, made self-consistent at the one k-point (¼, ¼, ¼). Each run begins with a rough one in PBEsol, which in a charged cell gives a BRMIX warning, as it starts from neutral atoms. Every run is a single point at a structure that r²SCAN relaxed in our DFT code, in a cell that a learned potential had quenched. A defect's structure is a minimum from a search about one site. It needn't be the lowest there, nor its charge the stable one. The cell has one defect for about 100 O, and a uniform background cancels any charge. Its O are matched to the perfect film's by the least movement, which also names any vacant site, and a distance from the defect is from the nearest of that site and its H. r²SCAN and LAK are meta-GGAs, and HSE06 is a screened hybrid. A quadrupole coupling, as NMR sees it, is C_Q = eQV_zz/h, where V_zz is the largest principal value in size of the electric field gradient at the nucleus, with the atoms at rest and no spin. η is that tensor's asymmetry, from 0 to 1, and near 1 the sign of C_Q means little. Q is 2.85783 for ²H, −25.58 for ¹⁷O, 772 for ¹¹⁵In, 107 for ⁷¹Ga and 122 for ⁶⁷Zn, in mb (Pyykkö, Mol. Phys. 116, 1328, 2018), the last good to 8%. The cores are frozen, so their polarisation is left out. The atoms described are any H, any hydroxyl's O, the nearest metal to any H on metal and, where electrons are trapped, the nearby metal or pair of metals whose spheres gain most s electrons in r²SCAN. Beside an H, those must also match the metals that hold the electrons in our DFT code. If that leaves no O or no metal, the most changed one is added, which is that within 4 Å whose 1s level the defect moves most, up or down. In, Ga and Zn count as bonded to O within 2.65, 2.35 and 2.5 Å, and to H within 2.45, 2.2 and 2.25, and H to O within 1.3.", "film's_making": "The film is modelled by 8 cubic, periodic and stoichiometric cells of 171 atoms, with no surface and no hydrogen of their own. A learned potential cooled each from a melt, at 10 K/ps from 1,900 to 700 K, at no pressure. r²SCAN relaxed the cells to zero pressure, though a cube keeps a shear stress of about 1 GPa, and aged them: it put a vacancy (neutral, and +2) or a proton at each O, or a hydride beside each metal atom, relaxed, undid that and relaxed again, and kept any form that was over 0.04 eV lower with no O–O or metal–metal bond. A wider search can still find lower ones. A sputtered or ALD film isn't made so, and its structure may differ.", "known_errors": "Against PySCF's r²SCAN with all electrons in 11 small molecules, the gradients at In, Ga and Zn were on average 10 to 12% too small with the usual potentials, and 2 to 4% with semicore ones, which free the next s and p shells. With either they were about 4% too small at O, and 3% too large at H. In four cells of amorphous InGaZnO₄, semicore potentials raised In's by 10%, Ga's by 9% and Zn's by 4%. No value here is corrected for that. In five defects' cells with the usual potentials, a cutoff of 600 eV or four k-points moved an element's in r²SCAN by under 1% on average. No larger cell was tried, and no second code has repeated a film.", "lab_check": "Against seven measured couplings of Zn, Ga and O in crystalline oxides and hydroxides, r²SCAN's median miss was 20%, which misses our bar of 15%, LAK's 20% and HSE06's 18%. r²SCAN's were 20 to 26% too small at three Ga, 43% at the one Zn, and up to 17% too large at three O. With semicore potentials, which we tried afterwards, its median miss was 18%. We found none at In or H, or in a film.", "series": "Quadrupole couplings: added H atoms in amorphous In–Ga–Zn oxide (In:Ga:Zn = 2:1:1)", "cell": {"name": "cell 5, site 146", "atoms_with_no_defect": "In36 Ga18 Zn18 O99", "side_Å": 13.19, "film's_density_g/cm³": 6.1}, "charge": "−1", "hydrogen_is": "a hydroxyl", "atoms_within_4_Å_of_the_defect_or_described_below,_by_their_numbers_in_this_cell,_xyz_in_Å": "H 171: 0.00 0.00 0.00; O 165: 0.82 -0.63 0.23; O 162: -1.09 0.80 -0.17; Zn 54: -0.53 -1.77 1.02; Zn 58: 1.83 1.12 0.82; Ga 44: -0.29 1.65 -1.64; O 95: 1.14 2.24 -0.62; O 105: 0.67 0.28 -2.60; In 30: 1.55 -1.46 -1.68; O 146: -2.36 -1.67 0.47; In 20: -1.43 2.15 1.44; O 145: 0.54 1.81 2.33; In 11: -3.11 0.05 -0.51; O 153: 0.29 -1.46 2.90; O 119: -0.26 -2.28 -2.54; Zn 65: -1.07 -0.74 -3.27; O 113: -2.46 0.33 -2.55; O 166: 3.10 -0.26 1.86; O 115: 3.46 -0.54 -1.09; O 104: -3.31 1.09 1.33; O 90: -1.72 3.01 -1.56; O 98: -0.37 -3.70 0.89; In 1: 0.00 0.49 3.88; In 9: 1.88 -3.90 -0.14", "about_this_form": ["In r²SCAN this form's highest filled level lies over the conduction edge or within 0.3 eV of it, so in a larger cell the band may take its electrons.", "Its H is bonded as at charge +1, and metals nearby trap the two further electrons. Except in Ga-rich films with no In, such forms nearly always lie over their site's form at +1 in HSE06, even with the Fermi level at the conduction edge."], "nuclei": [{"nucleus": "²H of atom 171", "is": "a hydroxyl's H", "neighbours_(and_how_many_O_each_metal_has)": "nearest O at 1.060 and 1.36 Å; its O has Zn at 1.94 Å (4 O), Zn at 2.10 Å (5 O), In at 2.21 Å (5 O)", "C_Q_MHz": {"r²SCAN": 0.095, "LAK": 0.088, "HSE06": 0.095}, "η": {"r²SCAN": 0.16, "LAK": 0.18, "HSE06": 0.16}}, {"nucleus": "¹⁷O of atom 165", "is": "a hydroxyl's O", "neighbours_(and_how_many_O_each_metal_has)": "Zn at 1.94 Å (4 O), Zn at 2.10 Å (5 O), In at 2.21 Å (5 O); H at 1.060 Å", "from_the_defect_Å": 1.06, "in_the_perfect_film": "Zn at 1.94 Å (5 O), In at 2.05 Å (5 O), In at 2.09 Å (6 O)", "moved_from_there_Å": 1.41, "in_the_perfect_film_in_r²SCAN": {"C_Q_MHz": 4.52, "η": 0.3}, "C_Q_MHz": {"r²SCAN": 2.08, "LAK": 2.18, "HSE06": 2.08}, "η": {"r²SCAN": 0.53, "LAK": 0.75, "HSE06": 0.48}}, {"nucleus": "¹¹⁵In of atom 9", "is": "a metal with a share of the trapped electrons", "neighbours": "O at 2.12, 2.20, 2.27, 2.31 and 2.48 Å; nearest metal In at 2.91 Å", "from_the_defect_Å": 4.33, "in_the_perfect_film": "O at 2.09, 2.09, 2.13, 2.15, 2.26 and 2.45 Å; nearest metal Ga at 2.96 Å", "moved_from_there_Å": 0.26, "s_electrons_gained_in_r²SCAN": 0.16, "in_the_perfect_film_in_r²SCAN": {"C_Q_MHz": -185, "η": 0.75}, "C_Q_MHz": {"r²SCAN": -193, "LAK": -211, "HSE06": -223}, "η": {"r²SCAN": 0.34, "LAK": 0.27, "HSE06": 0.28}}], "other_atoms_within_4_Å": {"columns": "the atom (and its neighbours), its distance from the defect in Å, C_Q in MHz in the perfect film in r²SCAN, the same here in r²SCAN, LAK and HSE06, and η here in r²SCAN", "rows": ["O 162 (In2Ga, was In2GaZn) 1.36 3.19 -2.27 -2.19 -2.39 0.44", "Zn 54 (4 O, was 5 O) 2.11 -25.9 21.9 22.3 22.4 0.79", "Zn 58 (5 O, was 4 O) 2.29 -25.1 17.6 18.0 18.0 0.71", "Ga 44 (5 O) 2.35 10.5 -10.5 -10.6 -10.7 0.93", "O 95 (GaZn2) 2.59 4.79 4.66 -4.46 4.85 0.98", "O 105 (InGaZn2) 2.70 2.58 2.77 2.66 2.89 0.90", "In 30 (5 O) 2.72 170 34 -44 -46 0.92", "O 146 (InGaZn) 2.93 4.55 5.08 4.61 5.34 0.18", "In 20 (5 O) 2.95 159 192 189 203 0.32", "O 145 (In2Zn2) 3.00 -2.63 -2.54 -2.47 -2.66 0.66", "In 11 (6 O) 3.15 179 -150 -147 -157 0.20", "O 153 (In3Zn) 3.26 3.02 3.69 3.50 3.85 0.72", "O 119 (InGaZn) 3.42 4.40 4.41 4.04 4.48 0.49", "Zn 65 (4 O) 3.52 28.1 -24.4 -24.7 -25.6 0.96", "O 113 (In2Zn, was In2GaZn) 3.56 1.90 4.06 3.71 4.22 0.31", "O 166 (In2GaZn) 3.63 1.63 -2.37 -2.31 -2.44 0.79", "O 115 (In2Ga) 3.67 -3.57 -3.47 -3.30 -3.68 0.88", "O 104 (In3) 3.73 4.42 4.13 3.77 4.38 0.18", "O 90 (InGa2) 3.80 5.17 5.76 5.48 5.98 0.79", "O 98 (In2GaZn) 3.82 2.87 3.22 3.15 3.52 0.13", "In 1 (5 O) 3.91 236 220 218 229 0.68"]}, "run_times": ["r²SCAN ground state, with core levels and field gradients, in VASP, 2 runs (171 to 172 atoms): 536 to 950 s each on 16 vCPUs (AMD EPYC, Intel Xeon).", "LAK ground state, with core levels and field gradients, in VASP (172 atoms): 753 s on 16 vCPUs (AMD EPYC).", "HSE06 ground state, with core levels and field gradients, in VASP (172 atoms): 3,929 s on 16 vCPUs (AMD EPYC)."]}